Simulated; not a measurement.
{"material": "amorphous Zr₆₇Hf₂₅Ta₈ oxide", "nominal_atomic_percent": {"Hf": 8.22, "O": 67.11, "Ta": 2.63, "Zr": 22.04}, "how_its_cells_were_made": "The learned potential PET-MAD-S 1.6 cooled 6 melts of about 99 atoms (starting temperature 3900 to 4300 K) at 85 to 270 K/ps, with its pressure corrected to DFT's, to 45% of their starting temperature, and then to 300 K in a few ps. VASP, in r²SCAN+rVV10 without spin, then relaxed each glass's atoms and volume at 0 K. Springs kept the hot anions from pairing. So fast a quench leaves more disorder than a real glass has, and the composition may really crystallise or unmix.", "cell": "Number 2 of 6. One cell's values scatter about the glass's.", "atoms_in_the_cell": {"Hf": 8, "O": 68, "Ta": 4, "Zr": 21}, "structure": {"method": "A learned potential's quench, last relaxed in r²SCAN+rVV10 by our DFT code.", "cubic_cell_side_angstrom": 10.722, "positions_angstrom": {"Hf": [[5.41, 0.19, 3.5], [2.27, 6.48, 8.44], [5.09, 2.93, 5.93], [8.39, 3.34, 6.08], [7.81, 9.66, 8.98], [2.87, 0.62, 0.81], [4.75, 8.26, 10.08], [5.0, 0.69, 8.97]], "O": [[9.2, 5.36, 6.79], [10.28, 7.44, 5.67], [6.91, 5.76, 2.82], [2.0, 6.66, 5.86], [4.24, 10.23, 10.46], [6.89, 2.02, 6.27], [8.74, 6.51, 1.32], [10.51, 3.48, 5.95], [7.1, 8.23, 2.38], [0.32, 2.44, 3.52], [6.67, 0.54, 1.87], [2.87, 7.39, 10.25], [3.07, 1.85, 9.73], [7.08, 0.87, 8.81], [8.09, 3.29, 3.89], [4.56, 7.93, 1.43], [3.41, 4.75, 9.19], [4.54, 2.4, 7.81], [1.21, 8.22, 8.08], [4.79, 4.39, 4.3], [6.02, 6.71, 10.05], [9.39, 0.45, 2.53], [7.55, 3.45, 1.29], [5.53, 2.12, 4.04], [1.27, 4.86, 7.48], [5.26, 4.59, 1.3], [6.27, 4.28, 9.51], [1.7, 5.5, 1.48], [3.54, 6.5, 3.23], [0.38, 6.18, 9.5], [7.59, 7.25, 4.84], [9.11, 1.81, 0.14], [8.7, 3.02, 8.15], [7.95, 9.35, 6.88], [9.93, 5.69, 3.68], [5.58, 2.03, 10.5], [2.51, 2.28, 5.95], [1.36, 10.24, 9.72], [4.8, 6.97, 5.45], [3.03, 2.84, 1.41], [9.0, 7.91, 8.81], [0.65, 3.22, 9.46], [7.14, 9.38, 0.1], [5.76, 9.35, 8.49], [10.52, 3.82, 1.48], [9.51, 8.66, 3.03], [0.43, 7.71, 0.85], [5.54, 10.71, 5.77], [4.86, 9.05, 4.12], [3.73, 10.48, 7.71], [9.68, 9.68, 0.67], [0.84, 0.98, 1.1], [1.88, 4.64, 4.28], [2.09, 9.53, 1.4], [7.44, 10.24, 3.93], [3.86, 4.64, 6.68], [3.79, 0.53, 2.51], [0.43, 10.27, 6.21], [6.48, 4.36, 6.52], [8.87, 4.84, 10.13], [9.69, 10.44, 8.95], [9.26, 1.42, 5.66], [4.12, 7.29, 8.05], [1.28, 8.11, 3.2], [6.72, 6.91, 7.46], [1.04, 1.41, 7.83], [0.86, 10.56, 3.85], [2.8, 9.12, 5.97]], "Ta": [[0.33, 9.78, 2.19], [7.95, 9.89, 1.84], [8.61, 6.98, 3.29], [3.49, 5.67, 5.0]], "Zr": [[7.54, 2.6, 9.87], [8.47, 7.36, 6.76], [10.69, 8.58, 9.75], [0.31, 5.42, 5.48], [4.72, 8.96, 6.43], [1.81, 10.2, 7.71], [6.27, 3.73, 2.96], [0.1, 1.22, 9.86], [10.49, 5.72, 0.67], [5.43, 7.4, 3.28], [1.58, 3.68, 2.48], [1.08, 8.69, 5.09], [2.51, 7.44, 1.63], [7.1, 5.5, 0.49], [0.59, 1.52, 5.37], [10.13, 4.46, 8.52], [2.44, 3.0, 7.9], [4.26, 3.54, 10.6], [7.66, 0.21, 5.72], [9.27, 2.42, 2.27], [5.5, 5.52, 7.98]]}}, "density": {"method": "The volume that VASP's r²SCAN+rVV10 gave after the learned potential's quench.", "known_error": "It was 4% from the measured density (root mean square) in 45 oxide glasses and dense films.", "g_per_cm3": 6.95}, "thermal_conductivity": {"method": "Calculated by the harmonic theory of Allen and Feldman, in r²SCAN+rVV10 without spin, by our plane-wave PAW DFT code. That relaxed the cell's atoms again at its volume, to 0.003 eV/Å, and found its force constants by perturbation theory, at 500 eV and Γ. They were interpolated to 4×4×4 wavevectors, with the long-ranged forces of the Born charges. A mode's diffusivity sums its couplings to the others by the heat flux, and we gave that sum's delta function a Gaussian's standard deviation of 1.1 meV, which is four spacings of the lower half of the modes. The modes have Bose–Einstein statistics, and the structure is frozen at every temperature. Anharmonicity, the long free paths of sound waves, any electrons' heat and a film's interfaces are left out.", "known_error": "It usually reads low, and it failed its check on films. For about 55 bulk oxide glasses at room temperature, it gave a median 0.8 of the measured value, and 0.65 to 1.1 for eight in ten. About a quarter of those were measured as diffusivities, which we multiplied by our own heat capacities. For 19 oxide and nitride films the median was 0.8 too, but that range was 0.5 to 1.6, and it predicted the changes between one laboratory's films no better than assuming none. In–Zn and In–Ga–Zn oxides read 0.45 to 0.75, and no oxide of Hf or Zr could be checked. Other temperatures are nearly unchecked, and the cold values can be much lower still, as Si₃N₄'s was at 100 K.", "at_300_k_w_per_m_k": 0.956, "along_x_y_and_z_at_300_k_w_per_m_k": [0.951, 0.951, 0.967], "by_temperature_w_per_m_k": {"100 K": 0.448, "150 K": 0.642, "200 K": 0.784, "250 K": 0.885, "300 K": 0.956, "400 K": 1.05, "500 K": 1.09, "600 K": 1.12}}, "dielectric_response": {"method": "Perturbation theory in r²SCAN+rVV10 by our DFT code, on a shifted 2×2×2 mesh, with the ions' part from the harmonic modes at Γ. One soft mode can dominate that part in a cell.", "known_error": "These weren't themselves checked against measurements. In 356 oxide cells both constants were a median 2% above those of a method in VASP, whose static constant erred by about 25% against measured oxides. That one was 1.6 to 1.8 times too high for five of nine films with much La or Zr, and only 0.4 to 0.6 of the four highest measured constants, those of Nb₂O₅, SrTa₂O₆, LaLuO₃ and a bismuth borate.", "electronic_dielectric_constant": 4.73, "static_dielectric_constant": 22.3, "mean_born_charges_e": {"Hf": 5.18, "O": -2.57, "Ta": 6.07, "Zr": 5.19}}, "notes_on_the_results": {"remarks": ["1 of the 6 melts showed Bragg peaks at first, and ended amorphous only when cooled again, faster."]}, "run_times": ["r²SCAN+rVV10 relaxation, perturbation theory with a field and Allen–Feldman sums in our DFT code (101 atoms): 786 s on 16 vCPUs (AMD EPYC)."]}